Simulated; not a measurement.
{"formula": "BaGe2", "space_group": "Pnma", "property": "point defect", "of": {"defect": "P on Ge's site", "site": ["Ge", "4c", 0.1955, 0.25, 0.4608]}, "method": {"name": "HSE06 supercell at one k-point, with the atoms held where r²SCAN left them after a search in PBEsol, and corrected for its size", "program": "VASP 6.6.1, with our DFT code for the band gap and the permittivities, and pydefect 0.10.1 for the correction", "known_error": "Twenty donors' levels were 0.13 eV from measured ones on average, but the eight deeper than 0.1 eV were 0.3 off and the worst 1.2."}, "notes": ["Only the nearest neighbours are listed, so longer bonds may be left out."], "caution": "Some of these results are doubtful; see the notes after them.", "values": {"host_band_gap_eV": 0.99, "stable_charges": [1, -1], "further_charges_may_be_stable": true, "transition_levels": [{"charges": "+1/-1", "above_valence_band_eV": 0.95, "below_conduction_band_eV": 0.04}]}, "structure": {"cell": {"a": 9.181, "b": 6.844, "c": 11.704}, "sites": [["Ba", "4c", 0.0137, 0.25, 0.1918], ["Ba", "4c", 0.3457, 0.25, 0.9057], ["Ge", "4c", 0.1955, 0.25, 0.4608], ["Ge", "4c", 0.422, 0.25, 0.5908], ["Ge", "8d", 0.1933, 0.0647, 0.6482]], "relaxed_in": "r²SCAN", "starting_structure": "a calculated one from the Materials Project"}, "ground_state": {"method": "r²SCAN", "program": "our DFT code", "energy_above_hull_meV_per_atom": 0, "magnetic_order": "none"}, "notes_on_the_results": {"notes": ["Charges from +1 to −1 were calculated, in a supercell of 48 atoms whose images lie 11.5 Å apart. There, at one mean-value k-point, away from Γ, VASP relaxed 13 defect structures with PBEsol, and then, with r²SCAN, the best at each charge that the defect held. A relaxation stops, often at its first step in the second functional, once it is predicted to gain under 4 meV more in the first or 8 meV in the second, and that gain is counted. One that runs out of steps may have up to 50 meV left. The size correction (after Kumagai and Oba) uses a static permittivity of 18.2 to 19.6 by axis. Of three sites it is on the one that is lowest at a charge of +1, by 0.10 and 0.11 eV in PBEsol. Its other charges were started only there, and on another site its levels may differ.", "VASP then ran HSE06 on two of the defect's structures and on the perfect cell, with the atoms held. Those are the states that were stable in r²SCAN or might become so, and the hybrid hasn't tested any other charge. The valence-band top is the perfect cell's highest level, moved by r²SCAN's step from its k-point to the true top, and the gap of 1.0 eV is HSE06's by our DFT code.", "As the Fermi level rises through the gap, the defect's charge goes from +1 to −1. (+1/−1) lies 0.95 eV above the valence-band top and 0.04 eV below the conduction-band bottom. It takes more than one electron at once, but there the charge 0 lies 0.03 eV higher by a hydrogen-like estimate, so near that a negative U isn't shown.", "Counting from the valence-band top, the study from r²SCAN's energies, in the same gap, has (+1/−1) at 0.90 eV.", "At a charge of +1, it has 3 Ge at 2.40 to 2.47 Å, where Ge had 3 Ge at 2.53 to 2.58 Å. At a charge of −1, it has 2 Ge at 2.43 to 2.48 Å, where Ge had 3 Ge at 2.53 to 2.58 Å (of which 1 Ge is now 3.22 Å away), and lies 0.3 Å off the site.", "The level (+1/−1) lies so near the conduction-band bottom that the charge −1 may not be stable.", "The remaining notes are on the crystal's structure and ground state.", "At its size, the gap in r²SCAN is typically 20 to 40% too narrow, by our tests, and can be under half the real one."]}, "run_times": {"this_property": ["Our DFT code, r²SCAN single point (24 atoms, 18 k-points): 90 s on 4 vCPUs (AMD EPYC 7R43).", "Our DFT code, HSE06 single point with band energies (24 atoms, 18 k-points, bands at 3 k-points): 4.5 min on 32 vCPUs (AMD EPYC).", "Our DFT code, r²SCAN single point with band energies (24 atoms, 32 k-points, bands at 4 k-points): 45 s on 4 vCPUs (Intel Xeon 6975P-C).", "Our DFT code, r²SCAN DFPT Γ-point phonons, permittivity and Born charges with their ground state (24 atoms, 36 k-points, further k-points of its own for the field's response): 10 min on 16 vCPUs (AMD EPYC).", "pydefect, finite-size charge corrections, 14 runs: 2 to 3 s each on 4 vCPUs (AMD EPYC), summing to 29 s.", "Its runs, timed or not, include those on the perfect crystal, and the semilocal search for the defect's structures."]}}